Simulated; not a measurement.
{"formula": "Ba8RhAu4", "space_group": "R-3m", "property": "Bader charges", "method": {"name": "r²SCAN, with Bader's analysis of the density", "program": "our DFT code", "known_error": "In our tests on over 100 crystals, our DFT code's and VASP's mean charges of an element differed by 0.01 e in the median, and by about 0.3 e at most, in perchlorates, where our DFT code's match a calculation with all the electrons."}, "notes": ["Sites are numbered by element in the order of the structure's list, and are given only where an element's atoms differ by 0.05 e or more.", "A Bader charge is not an oxidation state: in a salt it's usually smaller, and in an alloy it also counts how the atoms share the space.", "Our own script averages the atoms' charges, and gives any maximum of the density on a bond between two like atoms of a non-metal or metalloid to those atoms.", "The values leave out spin–orbit coupling."], "caution": "Some of these results are doubtful; see the notes after them.", "values": {"mean_charges_e": null}, "structure": {"cell": {"a": 9.331, "c": 22.483}, "sites": [["Ba", "6c", 0, 0, 0.2469], ["Ba", "18h", 0.1579, 0.8421, 0.081], ["Rh", "3a", 0, 0, 0], ["Au", "3b", 0, 0, 0.5], ["Au", "9d", 0.5, 0, 0.5]], "relaxed_in": "r²SCAN", "starting_structure": "a calculated one from the Alexandria database"}, "ground_state": {"method": "r²SCAN", "program": "our DFT code", "energy_above_hull_meV_per_atom": 37, "magnetic_order": "ferromagnetic", "kind_of_order_is_decided_in_this_method": false}, "notes_on_the_results": {"notes": ["A run for this analysis departs from the ground state's: a moment differs by 0.83 μB. So one of the two isn't converged, or they are in different states. For that reason its figures, which follow, don't count as the crystal's values.", "Bader charges, in e, as each element's mean: Ba +0.92, Rh −1.85 and Au −1.38.", "Where an element's atoms differ, their charges by site are: Ba1 +0.62, Ba2 +1.02, Au1 −1.27 and Au2 −1.42.", "The atoms' regions have mean volumes, in Å³, of: Ba 42.6, Rh 43.9 and Au 45.2.", "The remaining notes are on the crystal's structure and ground state.", "The magnetic order is undecided, since no order with opposed spins was tried. DFT often gives a metal weak moments that the real one lacks, so this one's may not be real."]}, "run_times": {"this_property": ["Our DFT code, r²SCAN single point with Bader charges (13 atoms, 196 k-points, spin-polarised): 70 s on 16 vCPUs (AMD EPYC)."]}}